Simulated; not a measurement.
{"formula": "In4SiS4", "space_group": "Cc", "property": "point defect", "of": {"defect": "S vacancy", "site_is_one_of": [["S", "4a", 0.1522, 0.19, 0.7898], ["S", "4a", 0.3097, 0.4426, 0.0816], ["S", "4a", 0.4018, 0.2462, 0.7841], ["S", "4a", 0.3974, 0.1483, 0.2538]]}, "method": {"name": "r²SCAN+rVV10 supercell at one k-point, searched from several starting structures in PBEsol, corrected for its size, and set against HSE06's band edges", "program": "VASP 6.6.1, with our DFT code for the band edges and the permittivity, and pydefect 0.10.1 for the correction", "known_error": "Seven anion vacancies' levels were 0.6 eV from measured ones on average; formation energies were 0.5 eV off for Schottky and Frenkel pairs, nearly all in halides, and a like calculation of neutral oxygen vacancies was 0.8 eV off."}, "caution": "Some of these results are doubtful; see the notes after them.", "values": {"stable_charges": null, "transition_levels": null, "formation_energy_with_fermi_level_at_valence_band_top_eV": null, "formation_energy_with_fermi_level_in_mid_gap_eV": null}, "structure": {"cell": {"a": 13.619, "b": 10.829, "c": 6.843, "beta": 115.15}, "sites": [["In", "4a", 0, 0.1101, 0], ["In", "4a", 0.1755, 0.3877, 0.2787], ["In", "4a", 0.0449, 0.3902, 0.5886], ["In", "4a", 0.2329, 0.1072, 0.4587], ["Si", "4a", 0.3114, 0.2576, 0.9741], ["S", "4a", 0.1522, 0.19, 0.7898], ["S", "4a", 0.3097, 0.4426, 0.0816], ["S", "4a", 0.4018, 0.2462, 0.7841], ["S", "4a", 0.3974, 0.1483, 0.2538]], "relaxed_in": "r²SCAN+rVV10", "starting_structure": "a guess, made by putting other elements into another crystal's structure, and relaxing or resizing it with learned potentials"}, "ground_state": {"method": "r²SCAN+rVV10", "program": "our DFT code", "energy_above_hull_meV_per_atom": 93, "magnetic_order": "none"}, "notes_on_the_results": {"notes": ["Charges from +4 to 0 were calculated, in a supercell of 54 atoms whose images lie 10.8 Å apart. There, at one mean-value k-point, away from Γ, VASP relaxed ten defect structures with PBEsol, and then, with r²SCAN+rVV10, the best at each charge that the defect held. A relaxation stops, often at its first step in the second functional, once it is predicted to gain under 4 meV more in the first or 8 meV in the second, and that gain is counted. One that runs out of steps may have up to 50 meV left. The size correction (after Kumagai and Oba) uses a static permittivity of 29 to 41 by axis. Of the four sites that S has, only three were calculated.", "The band edges are HSE06's, by our DFT code, 1.2 eV apart. Aligned by the mean electrostatic potential, HSE06's valence-band top lies 0.09 eV below r²SCAN+rVV10's, and its conduction-band bottom 0.14 eV above r²SCAN+rVV10's, whose gap is 0.98 eV with the supercell's settings. Unless it is said below, a deep level stays put while those edges move, so its depth changes by that edge's shift.", "The defect's levels aren't settled, since at a charge of +4 the whole cell rearranged. Started from the same rearrangement, the perfect supercell gains nothing that matters in PBEsol, so the rearrangement is the defect's own, and reaches too far for this cell.", "The study goes on without counting those runs of the defect, so none of the numbers below is settled. That leaves no calculated state at a charge of +4, though one there may be stable. It may lie far lower, so any formation energy below may be far too high, and any charge beyond those that were calculated is a guess. The states that are counted give no level in the gap.", "At a charge of 0, its nearest Si (at first 2.13 Å away) moves about 0.1 Å inwards.", "Formation energy, not settled: 1.13 eV with the Fermi level in mid-gap (1.13 eV at the valence-band top and 1.13 eV at the conduction-band bottom), under the conditions of growth that favour the defect most, with a chemical potential, counted from the element at 0 K, of −1.41 eV for S, in equilibrium with elemental In and solid InS from the Materials Project. Under the conditions that favour it least, it costs 0.28 eV more. These energies put the crystal 93 meV per atom above its competing phases of other formulas, so it is taken as level with them, which narrows the chemical potentials' range or fixes them.", "At a charge of +4 at least one starting structure didn't settle, or rearranged the whole cell, and is left out. It didn't settle on every site, so a lower one may have been missed. No run was made at a negative charge, since the search stops where PBEsol shows no level of the defect's own for more electrons, so such a state isn't ruled out.", "These further numbers aren't settled. A state at a charge of +4 isn't counted, since the whole cell rearranged. If it is counted, then by r²SCAN+rVV10's own states, at +4, +2, +1 and 0, the uncounted state at a charge of +4 misses being stable by 0.60 eV. A carrier in a wide orbital is counted from its band edge there, and moves with it from r²SCAN to HSE06. The energy of so spread a hole depends on the cell. At its one k-point, the perfect crystal's highest filled level lies 0.27 eV below the valence-band top.", "The remaining notes are on the crystal's structure and ground state.", "The crystal's relaxation moved far from the starting structure.", "At its size, the gap in r²SCAN+rVV10 is typically 20 to 40% too narrow, by our tests, and can be under half the real one."]}, "run_times": {"this_property": ["Our DFT code, r²SCAN single point (18 atoms, 24 k-points): 30 s on 4 vCPUs (AMD EPYC).", "Our DFT code, r²SCAN single point (18 atoms, 96 k-points): 18 s on 16 vCPUs (AMD EPYC).", "Our DFT code, r²SCAN single point with band energies, 3 runs (18 atoms, 24 k-points): from 14 s (bands at 23 k-points) to 23 s (bands at 67 k-points) on 16 vCPUs (AMD EPYC), summing to 56 s.", "Our DFT code, r²SCAN single point with band energies (18 atoms, 24 k-points, bands at 15 k-points): 46 s on 4 vCPUs (AMD EPYC).", "Our DFT code, HSE06 single point with band energies (18 atoms, 36 k-points, bands at 4 k-points): 3.4 min on 32 vCPUs (Intel Xeon).", "Our DFT code, r²SCAN single point with band energies (18 atoms, 45 k-points, bands at 4 k-points): 34 s on 4 vCPUs (Intel Xeon).", "Our DFT code, r²SCAN DFPT Γ-point phonons, permittivity and Born charges with their ground state (18 atoms, 60 k-points, further k-points of its own for the field's response): 4.9 min on 16 vCPUs (Intel Xeon).", "Our DFT code, r²SCAN DFPT Γ-point phonons with their ground state (18 atoms, 196 k-points): 9.6 min on 16 vCPUs (Intel Xeon).", "pydefect, finite-size charge corrections, 12 runs: 1 to 4 s each on 4 vCPUs, summing to 28 s.", "Its runs, timed or not, include those on the perfect crystal, and any on an element, but not those behind its hull of competing phases."]}}